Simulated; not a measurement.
{"material": "amorphous Ta₀.₆Si₀.₄O₂.₃ on GaN", "family": "amorphous insulators on GaN and silicon carbide", "design": {"channel": "GaN", "host": "Ta", "guest": "Si", "share": 0.4, "nitrogen": 0}, "what": "one periodic stack of amorphous Ta₀.₆Si₀.₄O₂.₃ and GaN(0001), with two interfaces", "formula": "Ga120Ta20H18N120O85Si13", "method": "Quenched from the melt with the learned potential PET-MAD, and partly relaxed in r²SCAN with the channel's inner planes held. The barriers use this stack's line-up, HSE06 edges for the channel, and dielectric-dependent PBE0 edges for the vibrating glass. The channel is two mirrored halves, whose backs are capped with hydrogen and face each other across a gap.", "check_against_measurements": {"summary": "Barriers for holes were compared with 18 photoemission values from three groups, mostly of simple oxides on GaN. A change of insulator within one group's values was 0.63 eV off, against 1.03 eV for predicting no change, but among the metal oxides alone it was hardly better than predicting no change. Barriers for electrons failed the same check (1.6 eV off, no better than no change), and oxynitrides, the interface's own dipole and the other properties are unchecked.", "properties": {"barrier for holes": {"bar": "missed, with an error in a change of 0.63 eV, where 0.5 was allowed and predicting no change gives 1.03", "least_change_taken_as_resolved": "0.65 eV"}}, "failed": {"barrier for electrons": "an error in a change of 1.63 eV, against a bar of 0.50 and 1.60 for predicting no change"}}, "known_limit": "Against 12 measured cases on GaN and SiC, ten of this method's conduction edges were within about 0.8 eV, as often high as low. MgO's was about 3 eV too low, and that of an oxide of Al and Ti 1.5 eV too high. So a change in the barrier for electrons between insulators was no better than predicting none.", "caveats": ["By our own rule, a cell is partly crystallised if its cations' strongest Bragg peak is over half a perfect crystal's. Glassy ones have 0.15 to 0.4 of it, and some lie between.", "The hybrid's gaps of these glasses can miss those of real films by about 2 eV either way. Silica's is 9.9 eV against a measured 8.9 (Afanas'ev and Stesmans, 2000), and MgO's barriers on GaN are 2.3 eV for holes and 0.1 for electrons, against a measured 1.2 and 2.8 (Supardan and colleagues, 2019)."], "against_photoemission": "This very pair wasn't compared. In the check's Ta₂O₅ on GaN, the insulator's conduction edge over the channel's valence edge is 0.78 eV above one group's measured value, and the barrier for holes is 0.44 eV above one group's measured value. This design may miss by another amount.", "quench_ps": 13.8, "partly_crystallised": false, "strongest_bragg_peak_of_the_cations": 0.336, "barriers_ev": {"electrons": 1.516, "holes": 1.714}, "r2scan_gap_at_one_k_point_ev": 1.856, "largest_force_left_ev_angstrom": 0.027, "structure_from_learned_potential": {"lattice_angstrom": [[9.567, 5.524, 0.0], [-9.567, 5.524, 0.0], [0.0, 0.0, 47.596]], "sites_fractional": [["Ga", 0.0028, 0.5017, 0.5895], ["Ga", 0.1747, 0.8404, 0.5901], ["Ga", 0.9994, 0.0044, 0.5903], ["Ga", 0.1611, 0.3305, 0.5865], ["Ga", 0.3296, 0.6727, 0.5842], ["Ga", 0.3233, 0.1601, 0.5885], ["Ga", 0.4955, 0.5028, 0.5939], ["Ga", 0.6672, 0.8335, 0.5909], ["Ga", 0.4989, 0.0046, 0.5873], ["Ga", 0.6649, 0.3336, 0.5837], ["Ga", 0.8401, 0.6762, 0.5926], ["Ga", 0.8326, 0.1729, 0.5896], ["N", 0.1621, 0.6677, 0.5744], ["N", 0.3344, 0.0032, 0.5737], ["N", 0.1625, 0.1672, 0.5741], ["N", 0.3318, 0.5034, 0.577], ["N", 0.5002, 0.8359, 0.5757], ["N", 0.4952, 0.3339, 0.5783], ["N", 0.6667, 0.6634, 0.578], ["N", 0.8275, 0.0036, 0.5763], ["N", 0.6664, 0.1696, 0.5744], ["N", 0.8339, 0.504, 0.5783], ["N", 0.0054, 0.8377, 0.5768], ["N", 0.9969, 0.336, 0.5744], ["Ga", 0.1653, 0.6672, 0.534], ["Ga", 0.3328, 0.9998, 0.5341], ["Ga", 0.1652, 0.1654, 0.5341], ["Ga", 0.3337, 0.4998, 0.5349], ["Ga", 0.5016, 0.8346, 0.5344], ["Ga", 0.4975, 0.3332, 0.5352], ["Ga", 0.667, 0.6659, 0.5364], ["Ga", 0.8327, 0.0006, 0.5354], ["Ga", 0.6672, 0.1659, 0.5338], ["Ga", 0.8354, 0.5028, 0.5352], ["Ga", 0.0013, 0.8344, 0.5358], ["Ga", 0.999, 0.3334, 0.5343], ["N", 0.0, 0.5, 0.5215], ["N", 0.1667, 0.8333, 0.5215], ["N", 0.0, 0.0, 0.5215], ["N", 0.1667, 0.3333, 0.5215], ["N", 0.3333, 0.6667, 0.5215], ["N", 0.3333, 0.1667, 0.5215], ["N", 0.5, 0.5, 0.5215], ["N", 0.6667, 0.8333, 0.5215], ["N", 0.5, 0.0, 0.5215], ["N", 0.6667, 0.3333, 0.5215], ["N", 0.8333, 0.6667, 0.5215], ["N", 0.8333, 0.1667, 0.5215], ["Ga", 0.0, 0.5, 0.4804], ["Ga", 0.1667, 0.8333, 0.4804], ["Ga", 0.0, 0.0, 0.4804], ["Ga", 0.1667, 0.3333, 0.4804], ["Ga", 0.3333, 0.6667, 0.4804], ["Ga", 0.3333, 0.1667, 0.4804], ["Ga", 0.5, 0.5, 0.4804], ["Ga", 0.6667, 0.8333, 0.4804], ["Ga", 0.5, 0.0, 0.4804], ["Ga", 0.6667, 0.3333, 0.4804], ["Ga", 0.8333, 0.6667, 0.4804], ["Ga", 0.8333, 0.1667, 0.4804], ["N", 0.1667, 0.6667, 0.4669], ["N", 0.3333, 1.0, 0.4669], ["N", 0.1667, 0.1667, 0.4669], ["N", 0.3333, 0.5, 0.4669], ["N", 0.5, 0.8333, 0.4669], ["N", 0.5, 0.3333, 0.4669], ["N", 0.6667, 0.6667, 0.4669], ["N", 0.8333, 1.0, 0.4669], ["N", 0.6667, 0.1667, 0.4669], ["N", 0.8333, 0.5, 0.4669], ["N", 0.0, 0.8333, 0.4669], ["N", 1.0, 0.3333, 0.4669], ["Ga", 0.1667, 0.6667, 0.4258], ["Ga", 0.3333, 1.0, 0.4258], ["Ga", 0.1667, 0.1667, 0.4258], ["Ga", 0.3333, 0.5, 0.4258], ["Ga", 0.5, 0.8333, 0.4258], ["Ga", 0.5, 0.3333, 0.4258], ["Ga", 0.6667, 0.6667, 0.4258], ["Ga", 0.8333, 1.0, 0.4258], ["Ga", 0.6667, 0.1667, 0.4258], ["Ga", 0.8333, 0.5, 0.4258], ["Ga", 0.0, 0.8333, 0.4258], ["Ga", 1.0, 0.3333, 0.4258], ["N", 0.0, 0.5, 0.4123], ["N", 0.1667, 0.8333, 0.4123], ["N", 0.0, 0.0, 0.4123], ["N", 0.1667, 0.3333, 0.4123], ["N", 0.3333, 0.6667, 0.4123], ["N", 0.3333, 0.1667, 0.4123], ["N", 0.5, 0.5, 0.4123], ["N", 0.6667, 0.8333, 0.4123], ["N", 0.5, 0.0, 0.4123], ["N", 0.6667, 0.3333, 0.4123], ["N", 0.8333, 0.6667, 0.4123], ["N", 0.8333, 0.1667, 0.4123], ["Ga", 0.0, 0.5, 0.3712], ["Ga", 0.1667, 0.8333, 0.3712], ["Ga", 0.0, 0.0, 0.3712], ["Ga", 0.1667, 0.3333, 0.3712], ["Ga", 0.3333, 0.6667, 0.3712], ["Ga", 0.3333, 0.1667, 0.3712], ["Ga", 0.5, 0.5, 0.3712], ["Ga", 0.6667, 0.8333, 0.3712], ["Ga", 0.5, 0.0, 0.3712], ["Ga", 0.6667, 0.3333, 0.3712], ["Ga", 0.8333, 0.6667, 0.3712], ["Ga", 0.8333, 0.1667, 0.3712], ["N", 0.1667, 0.6667, 0.3578], ["N", 0.3333, 1.0, 0.3578], ["N", 0.1667, 0.1667, 0.3578], ["N", 0.3333, 0.5, 0.3578], ["N", 0.5, 0.8333, 0.3578], ["N", 0.5, 0.3333, 0.3578], ["N", 0.6667, 0.6667, 0.3578], ["N", 0.8333, 1.0, 0.3578], ["N", 0.6667, 0.1667, 0.3578], ["N", 0.8333, 0.5, 0.3578], ["N", 0.0, 0.8333, 0.3578], ["N", 1.0, 0.3333, 0.3578], ["H", 0.3333, 1.0, 0.3363], ["H", 0.1667, 0.1667, 0.3363], ["H", 0.3333, 0.5, 0.3363], ["H", 0.5, 0.8333, 0.3363], ["H", 0.6667, 0.6667, 0.3363], ["H", 0.6667, 0.1667, 0.3363], ["H", 0.8333, 0.5, 0.3363], ["H", 0.0, 0.8333, 0.3363], ["H", 1.0, 0.3333, 0.3363], ["Ga", 0.0024, 0.5009, 0.0007], ["Ga", 0.1685, 0.83, 0.001], ["Ga", 0.0036, 0.005, 0.0008], ["Ga", 0.1703, 0.3348, 0.9988], ["Ga", 0.3409, 0.6723, 0.9974], ["Ga", 0.3353, 0.1674, 0.0], ["Ga", 0.5004, 0.5031, 0.0001], ["Ga", 0.6699, 0.8416, 0.0019], ["Ga", 0.4994, 0.9987, 0.9989], ["Ga", 0.6674, 0.3323, 0.0023], ["Ga", 0.8356, 0.6684, 0.0001], ["Ga", 0.8356, 0.1692, 0.9968], ["N", 0.1714, 0.6656, 0.0133], ["N", 0.3351, 0.0006, 0.0135], ["N", 0.1722, 0.1706, 0.0136], ["N", 0.335, 0.5035, 0.0125], ["N", 0.499, 0.836, 0.0147], ["N", 0.4994, 0.3347, 0.0138], ["N", 0.6689, 0.6711, 0.0132], ["N", 0.8395, 0.008, 0.0139], ["N", 0.6666, 0.1639, 0.0125], ["N", 0.8347, 0.5016, 0.0143], ["N", 0.0021, 0.8347, 0.0128], ["N", 0.0033, 0.333, 0.013], ["Ga", 0.1681, 0.6662, 0.0541], ["Ga", 0.3344, 0.0003, 0.0543], ["Ga", 0.1678, 0.1678, 0.0543], ["Ga", 0.3332, 0.5009, 0.0537], ["Ga", 0.4989, 0.8334, 0.0547], ["Ga", 0.4993, 0.3334, 0.0546], ["Ga", 0.6669, 0.6673, 0.0543], ["Ga", 0.8344, 0.0021, 0.0544], ["Ga", 0.6669, 0.165, 0.0539], ["Ga", 0.834, 0.5006, 0.0548], ["Ga", 0.0002, 0.8336, 0.0543], ["Ga", 0.0003, 0.3324, 0.0538], ["N", 0.0, 0.5, 0.068], ["N", 0.1667, 0.8333, 0.068], ["N", 0.0, 0.0, 0.068], ["N", 0.1667, 0.3333, 0.068], ["N", 0.3333, 0.6667, 0.068], ["N", 0.3333, 0.1667, 0.068], ["N", 0.5, 0.5, 0.068], ["N", 0.6667, 0.8333, 0.068], ["N", 0.5, 0.0, 0.068], ["N", 0.6667, 0.3333, 0.068], ["N", 0.8333, 0.6667, 0.068], ["N", 0.8333, 0.1667, 0.068], ["Ga", 0.0, 0.5, 0.1091], ["Ga", 0.1667, 0.8333, 0.1091], ["Ga", 0.0, 0.0, 0.1091], ["Ga", 0.1667, 0.3333, 0.1091], ["Ga", 0.3333, 0.6667, 0.1091], ["Ga", 0.3333, 0.1667, 0.1091], ["Ga", 0.5, 0.5, 0.1091], ["Ga", 0.6667, 0.8333, 0.1091], ["Ga", 0.5, 0.0, 0.1091], ["Ga", 0.6667, 0.3333, 0.1091], ["Ga", 0.8333, 0.6667, 0.1091], ["Ga", 0.8333, 0.1667, 0.1091], ["N", 0.1667, 0.6667, 0.1226], ["N", 0.3333, 1.0, 0.1226], ["N", 0.1667, 0.1667, 0.1226], ["N", 0.3333, 0.5, 0.1226], ["N", 0.5, 0.8333, 0.1226], ["N", 0.5, 0.3333, 0.1226], ["N", 0.6667, 0.6667, 0.1226], ["N", 0.8333, 1.0, 0.1226], ["N", 0.6667, 0.1667, 0.1226], ["N", 0.8333, 0.5, 0.1226], ["N", 0.0, 0.8333, 0.1226], ["N", 1.0, 0.3333, 0.1226], ["Ga", 0.1667, 0.6667, 0.1637], ["Ga", 0.3333, 1.0, 0.1637], ["Ga", 0.1667, 0.1667, 0.1637], ["Ga", 0.3333, 0.5, 0.1637], ["Ga", 0.5, 0.8333, 0.1637], ["Ga", 0.5, 0.3333, 0.1637], ["Ga", 0.6667, 0.6667, 0.1637], ["Ga", 0.8333, 1.0, 0.1637], ["Ga", 0.6667, 0.1667, 0.1637], ["Ga", 0.8333, 0.5, 0.1637], ["Ga", 0.0, 0.8333, 0.1637], ["Ga", 1.0, 0.3333, 0.1637], ["N", 0.0, 0.5, 0.1771], ["N", 0.1667, 0.8333, 0.1771], ["N", 0.0, 0.0, 0.1771], ["N", 0.1667, 0.3333, 0.1771], ["N", 0.3333, 0.6667, 0.1771], ["N", 0.3333, 0.1667, 0.1771], ["N", 0.5, 0.5, 0.1771], ["N", 0.6667, 0.8333, 0.1771], ["N", 0.5, 0.0, 0.1771], ["N", 0.6667, 0.3333, 0.1771], ["N", 0.8333, 0.6667, 0.1771], ["N", 0.8333, 0.1667, 0.1771], ["Ga", 0.0, 0.5, 0.2183], ["Ga", 0.1667, 0.8333, 0.2183], ["Ga", 0.0, 0.0, 0.2183], ["Ga", 0.1667, 0.3333, 0.2183], ["Ga", 0.3333, 0.6667, 0.2183], ["Ga", 0.3333, 0.1667, 0.2183], ["Ga", 0.5, 0.5, 0.2183], ["Ga", 0.6667, 0.8333, 0.2183], ["Ga", 0.5, 0.0, 0.2183], ["Ga", 0.6667, 0.3333, 0.2183], ["Ga", 0.8333, 0.6667, 0.2183], ["Ga", 0.8333, 0.1667, 0.2183], ["N", 0.1667, 0.6667, 0.2317], ["N", 0.3333, 1.0, 0.2317], ["N", 0.1667, 0.1667, 0.2317], ["N", 0.3333, 0.5, 0.2317], ["N", 0.5, 0.8333, 0.2317], ["N", 0.5, 0.3333, 0.2317], ["N", 0.6667, 0.6667, 0.2317], ["N", 0.8333, 1.0, 0.2317], ["N", 0.6667, 0.1667, 0.2317], ["N", 0.8333, 0.5, 0.2317], ["N", 0.0, 0.8333, 0.2317], ["N", 1.0, 0.3333, 0.2317], ["H", 0.3333, 1.0, 0.2531], ["H", 0.1667, 0.1667, 0.2531], ["H", 0.3333, 0.5, 0.2531], ["H", 0.5, 0.8333, 0.2531], ["H", 0.6667, 0.6667, 0.2531], ["H", 0.6667, 0.1667, 0.2531], ["H", 0.8333, 0.5, 0.2531], ["H", 0.0, 0.8333, 0.2531], ["H", 1.0, 0.3333, 0.2531], ["O", 0.4201, 0.8213, 0.6596], ["Ta", 0.5881, 0.8206, 0.6637], ["O", 0.4489, 0.9718, 0.849], ["O", 0.1892, 0.8267, 0.9627], ["O", 0.0824, 0.3238, 0.7348], ["O", 0.156, 0.918, 0.8135], ["O", 0.215, 0.3468, 0.7882], ["O", 0.9202, 0.2658, 0.6743], ["O", 0.5571, 0.6304, 0.6805], ["O", 0.2401, 0.471, 0.6653], ["O", 0.7182, 0.79, 0.7318], ["O", 0.8749, 0.8875, 0.8674], ["O", 0.2734, 0.0125, 0.7622], ["Ta", 0.6679, 0.4913, 0.9458], ["O", 0.309, 0.8178, 0.7859], ["Ta", 0.2916, 0.9806, 0.9405], ["O", 0.686, 0.4922, 0.714], ["O", 0.0528, 0.5111, 0.627], ["Ta", 0.6124, 0.2974, 0.7009], ["O", 0.5543, 0.8757, 0.8125], ["O", 0.0418, 0.3692, 0.9218], ["O", 0.6561, 0.9305, 0.8645], ["O", 0.6021, 0.1988, 0.8812], ["O", 0.8287, 0.3955, 0.9199], ["Ta", 0.0678, 0.3794, 0.6483], ["Ta", 0.6844, 0.635, 0.8036], ["Ta", 0.3879, 0.4115, 0.669], ["O", 0.5241, 0.2169, 0.7754], ["O", 0.8798, 0.7049, 0.6305], ["O", 0.8671, 0.773, 0.8157], ["O", 0.8694, 0.2521, 0.7812], ["Si", 0.017, 0.011, 0.9314], ["Si", 0.5902, 0.973, 0.8392], ["O", 0.6081, 0.8924, 0.7015], ["Si", 0.3945, 0.1661, 0.7538], ["O", 0.2795, 0.3986, 0.9041], ["O", 0.1203, 0.9534, 0.9232], ["Ta", 0.8516, 0.3076, 0.8202], ["O", 0.3365, 0.2728, 0.7533], ["Si", 0.9216, 0.8506, 0.6467], ["O", 0.4716, 0.2039, 0.8303], ["Ta", 0.4384, 0.7523, 0.7839], ["O", 0.8473, 0.2217, 0.9597], ["Si", 0.1608, 0.3314, 0.9288], ["O", 0.6425, 0.4633, 0.9058], ["O", 0.8074, 0.0707, 0.736], ["O", 0.202, 0.3424, 0.9607], ["Ta", 0.4039, 0.0981, 0.8668], ["O", 0.4741, 0.973, 0.9574], ["Ta", 0.2726, 0.4014, 0.7457], ["O", 0.7338, 0.3695, 0.8077], ["Ta", 0.0086, 0.866, 0.8445], ["O", 0.8717, 0.3711, 0.8589], ["O", 0.6633, 0.2188, 0.6702], ["Ta", 0.5458, 0.5012, 0.8696], ["O", 0.4185, 0.2834, 0.8796], ["O", 0.9565, 0.4805, 0.7444], ["O", 0.0713, 0.9317, 0.6627], ["O", 0.3384, 0.1382, 0.961], ["Si", 0.3728, 0.9231, 0.6435], ["O", 0.0983, 0.1671, 0.9135], ["O", 0.7765, 0.5925, 0.7708], ["O", 0.9165, 0.7174, 0.7138], ["Ta", 0.7161, 0.8547, 0.8927], ["Si", 0.5273, 0.8555, 0.9495], ["O", 0.5281, 0.3612, 0.6739], ["Si", 0.9255, 0.3684, 0.9432], ["O", 0.255, 0.2135, 0.6678], ["O", 0.6559, 0.3399, 0.9638], ["O", 0.3523, 0.4272, 0.71], ["O", 0.4573, 0.1723, 0.722], ["Ta", 0.8919, 0.2696, 0.7431], ["O", 0.1039, 0.2765, 0.6231], ["O", 0.1055, 0.2533, 0.8492], ["O", 0.2322, 0.0776, 0.621], ["O", 0.7176, 0.0117, 0.6549], ["Ta", 0.2241, 0.248, 0.8761], ["O", 0.5995, 0.7071, 0.7834], ["O", 0.7455, 0.2758, 0.7231], ["O", 0.4368, 0.4554, 0.6305], ["O", 0.6874, 0.4671, 0.8561], ["O", 0.3345, 0.0145, 0.665], ["Si", 0.5613, 0.3021, 0.8049], ["O", 0.818, 0.6491, 0.9609], ["O", 0.7202, 0.1254, 0.8296], ["O", 0.2009, 0.0626, 0.8635], ["Si", 0.6722, 0.9151, 0.7323], ["O", 0.3398, 0.6077, 0.8134], ["Si", 0.771, 0.1753, 0.6566], ["O", 0.3474, 0.5877, 0.7567], ["O", 0.6028, 0.7714, 0.6264], ["O", 0.0129, 0.7283, 0.8606], ["O", 0.6049, 0.6596, 0.8934], ["O", 0.0711, 0.7641, 0.7669], ["Ta", 0.217, 0.4225, 0.8218], ["O", 0.8585, 0.9274, 0.9202], ["O", 0.3624, 0.0056, 0.9022], ["O", 0.6032, 0.6311, 0.8399], ["Ta", 0.7291, 0.6808, 0.7036], ["O", 0.3979, 0.7068, 0.9601], ["O", 0.8058, 0.8131, 0.6726], ["Ta", 0.9222, 0.6273, 0.7476], ["O", 0.0505, 0.4297, 0.8182], ["O", 0.354, 0.4233, 0.8517], ["Si", 0.2237, 0.0637, 0.655], ["O", 0.5217, 0.5005, 0.9612], ["O", 0.5782, 0.8653, 0.917], ["Si", 0.2062, 0.884, 0.7846], ["O", 0.9961, 0.5035, 0.9628], ["O", 0.5445, 0.4373, 0.8016], ["O", 0.5512, 0.8814, 0.7546], ["O", 0.0168, 0.0407, 0.9636], ["O", 0.6696, 0.903, 0.9667], ["O", 0.9163, 0.9584, 0.6248], ["Ta", 0.7451, 0.3757, 0.8843], ["O", 0.5051, 0.0332, 0.6247], ["O", 0.2448, 0.8179, 0.6234], ["O", 0.8294, 0.2405, 0.6253]]}, "structure_after_r2scan": {"lattice_angstrom": [[9.567, 5.524, 0.0], [-9.567, 5.524, 0.0], [0.0, 0.0, 47.596]], "sites_fractional": [["Ga", 0.0032, 0.4991, 0.5898], ["Ga", 0.1753, 0.8381, 0.59], ["Ga", 0.9982, 0.0006, 0.591], ["Ga", 0.1607, 0.328, 0.587], ["Ga", 0.3282, 0.673, 0.5859], ["Ga", 0.3215, 0.1562, 0.5888], ["Ga", 0.4938, 0.5, 0.5943], ["Ga", 0.6655, 0.8294, 0.5911], ["Ga", 0.4999, 0.0027, 0.5875], ["Ga", 0.664, 0.3321, 0.5841], ["Ga", 0.8396, 0.6725, 0.5923], ["Ga", 0.8324, 0.17, 0.5896], ["N", 0.1607, 0.6648, 0.5743], ["N", 0.3356, 0.0013, 0.5738], ["N", 0.1617, 0.1643, 0.5744], ["N", 0.3307, 0.5027, 0.5777], ["N", 0.4999, 0.8338, 0.5758], ["N", 0.4936, 0.331, 0.5784], ["N", 0.666, 0.6603, 0.578], ["N", 0.8273, 0.0005, 0.5766], ["N", 0.6669, 0.1684, 0.5747], ["N", 0.834, 0.5012, 0.5781], ["N", 0.0053, 0.8356, 0.5769], ["N", 0.9965, 0.3333, 0.5746], ["Ga", 0.1654, 0.6668, 0.5341], ["Ga", 0.333, 0.9996, 0.5341], ["Ga", 0.165, 0.1651, 0.5343], ["Ga", 0.3335, 0.5002, 0.5354], ["Ga", 0.5011, 0.8339, 0.5347], ["Ga", 0.4972, 0.333, 0.5354], ["Ga", 0.6668, 0.6655, 0.5364], ["Ga", 0.8326, 0.0001, 0.5356], ["Ga", 0.6671, 0.1657, 0.534], ["Ga", 0.8354, 0.5025, 0.5353], ["Ga", 0.0014, 0.8342, 0.5359], ["Ga", 0.9991, 0.3332, 0.5345], ["N", 0.0, 0.5, 0.5215], ["N", 0.1667, 0.8333, 0.5215], ["N", 0.0, 0.0, 0.5215], ["N", 0.1667, 0.3333, 0.5215], ["N", 0.3333, 0.6667, 0.5215], ["N", 0.3333, 0.1667, 0.5215], ["N", 0.5, 0.5, 0.5215], ["N", 0.6667, 0.8333, 0.5215], ["N", 0.5, 0.0, 0.5215], ["N", 0.6667, 0.3333, 0.5215], ["N", 0.8333, 0.6667, 0.5215], ["N", 0.8333, 0.1667, 0.5215], ["Ga", 0.0, 0.5, 0.4804], ["Ga", 0.1667, 0.8333, 0.4804], ["Ga", 0.0, 0.0, 0.4804], ["Ga", 0.1667, 0.3333, 0.4804], ["Ga", 0.3333, 0.6667, 0.4804], ["Ga", 0.3333, 0.1667, 0.4804], ["Ga", 0.5, 0.5, 0.4804], ["Ga", 0.6667, 0.8333, 0.4804], ["Ga", 0.5, 0.0, 0.4804], ["Ga", 0.6667, 0.3333, 0.4804], ["Ga", 0.8333, 0.6667, 0.4804], ["Ga", 0.8333, 0.1667, 0.4804], ["N", 0.1667, 0.6667, 0.4669], ["N", 0.3333, 1.0, 0.4669], ["N", 0.1667, 0.1667, 0.4669], ["N", 0.3333, 0.5, 0.4669], ["N", 0.5, 0.8333, 0.4669], ["N", 0.5, 0.3333, 0.4669], ["N", 0.6667, 0.6667, 0.4669], ["N", 0.8333, 1.0, 0.4669], ["N", 0.6667, 0.1667, 0.4669], ["N", 0.8333, 0.5, 0.4669], ["N", 0.0, 0.8333, 0.4669], ["N", 1.0, 0.3333, 0.4669], ["Ga", 0.1667, 0.6667, 0.4258], ["Ga", 0.3333, 1.0, 0.4258], ["Ga", 0.1667, 0.1667, 0.4258], ["Ga", 0.3333, 0.5, 0.4258], ["Ga", 0.5, 0.8333, 0.4258], ["Ga", 0.5, 0.3333, 0.4258], ["Ga", 0.6667, 0.6667, 0.4258], ["Ga", 0.8333, 1.0, 0.4258], ["Ga", 0.6667, 0.1667, 0.4258], ["Ga", 0.8333, 0.5, 0.4258], ["Ga", 0.0, 0.8333, 0.4258], ["Ga", 1.0, 0.3333, 0.4258], ["N", 0.0, 0.5, 0.4123], ["N", 0.1667, 0.8333, 0.4123], ["N", 0.0, 0.0, 0.4123], ["N", 0.1667, 0.3333, 0.4123], ["N", 0.3333, 0.6667, 0.4123], ["N", 0.3333, 0.1667, 0.4123], ["N", 0.5, 0.5, 0.4123], ["N", 0.6667, 0.8333, 0.4123], ["N", 0.5, 0.0, 0.4123], ["N", 0.6667, 0.3333, 0.4123], ["N", 0.8333, 0.6667, 0.4123], ["N", 0.8333, 0.1667, 0.4123], ["Ga", 0.0, 0.5, 0.3712], ["Ga", 0.1667, 0.8333, 0.3712], ["Ga", 0.0, 0.0, 0.3712], ["Ga", 0.1667, 0.3333, 0.3712], ["Ga", 0.3333, 0.6667, 0.3712], ["Ga", 0.3333, 0.1667, 0.3712], ["Ga", 0.5, 0.5, 0.3712], ["Ga", 0.6667, 0.8333, 0.3712], ["Ga", 0.5, 0.0, 0.3712], ["Ga", 0.6667, 0.3333, 0.3712], ["Ga", 0.8333, 0.6667, 0.3712], ["Ga", 0.8333, 0.1667, 0.3712], ["N", 0.1667, 0.6667, 0.3578], ["N", 0.3333, 1.0, 0.3578], ["N", 0.1667, 0.1667, 0.3578], ["N", 0.3333, 0.5, 0.3578], ["N", 0.5, 0.8333, 0.3578], ["N", 0.5, 0.3333, 0.3578], ["N", 0.6667, 0.6667, 0.3578], ["N", 0.8333, 1.0, 0.3578], ["N", 0.6667, 0.1667, 0.3578], ["N", 0.8333, 0.5, 0.3578], ["N", 0.0, 0.8333, 0.3578], ["N", 1.0, 0.3333, 0.3578], ["H", 0.3333, 1.0, 0.3363], ["H", 0.1667, 0.1667, 0.3363], ["H", 0.3333, 0.5, 0.3363], ["H", 0.5, 0.8333, 0.3363], ["H", 0.6667, 0.6667, 0.3363], ["H", 0.6667, 0.1667, 0.3363], ["H", 0.8333, 0.5, 0.3363], ["H", 0.0, 0.8333, 0.3363], ["H", 1.0, 0.3333, 0.3363], ["Ga", 0.0024, 0.499, 0.0006], ["Ga", 0.1682, 0.8284, 0.0017], ["Ga", 0.0025, 0.0029, 0.0012], ["Ga", 0.1702, 0.3326, 0.9989], ["Ga", 0.3401, 0.67, 0.9978], ["Ga", 0.3346, 0.1647, 0.0001], ["Ga", 0.5002, 0.5011, 0.0004], ["Ga", 0.6695, 0.8395, 0.0021], ["Ga", 0.4995, 0.9966, 0.9991], ["Ga", 0.6672, 0.3312, 0.0027], ["Ga", 0.835, 0.6663, 0.0002], ["Ga", 0.8362, 0.1684, 0.9974], ["N", 0.171, 0.6635, 0.0135], ["N", 0.3355, 0.999, 0.0137], ["N", 0.1718, 0.1685, 0.0136], ["N", 0.3348, 0.5016, 0.0125], ["N", 0.4988, 0.8344, 0.0148], ["N", 0.4986, 0.3326, 0.0138], ["N", 0.6687, 0.6692, 0.0133], ["N", 0.8386, 0.0063, 0.014], ["N", 0.6666, 0.1626, 0.0126], ["N", 0.8352, 0.5004, 0.0142], ["N", 0.0014, 0.8329, 0.013], ["N", 0.0038, 0.3317, 0.0131], ["Ga", 0.168, 0.6657, 0.0543], ["Ga", 0.3345, 0.0003, 0.0545], ["Ga", 0.1678, 0.1677, 0.0544], ["Ga", 0.3331, 0.5007, 0.0538], ["Ga", 0.4988, 0.8333, 0.0548], ["Ga", 0.4991, 0.3331, 0.0547], ["Ga", 0.6669, 0.667, 0.0544], ["Ga", 0.8342, 0.0019, 0.0545], ["Ga", 0.6667, 0.1648, 0.054], ["Ga", 0.8342, 0.5005, 0.0548], ["Ga", 0.9999, 0.8333, 0.0544], ["Ga", 0.0005, 0.3324, 0.0539], ["N", 0.0, 0.5, 0.068], ["N", 0.1667, 0.8333, 0.068], ["N", 0.0, 0.0, 0.068], ["N", 0.1667, 0.3333, 0.068], ["N", 0.3333, 0.6667, 0.068], ["N", 0.3333, 0.1667, 0.068], ["N", 0.5, 0.5, 0.068], ["N", 0.6667, 0.8333, 0.068], ["N", 0.5, 0.0, 0.068], ["N", 0.6667, 0.3333, 0.068], ["N", 0.8333, 0.6667, 0.068], ["N", 0.8333, 0.1667, 0.068], ["Ga", 0.0, 0.5, 0.1091], ["Ga", 0.1667, 0.8333, 0.1091], ["Ga", 0.0, 0.0, 0.1091], ["Ga", 0.1667, 0.3333, 0.1091], ["Ga", 0.3333, 0.6667, 0.1091], ["Ga", 0.3333, 0.1667, 0.1091], ["Ga", 0.5, 0.5, 0.1091], ["Ga", 0.6667, 0.8333, 0.1091], ["Ga", 0.5, 0.0, 0.1091], ["Ga", 0.6667, 0.3333, 0.1091], ["Ga", 0.8333, 0.6667, 0.1091], ["Ga", 0.8333, 0.1667, 0.1091], ["N", 0.1667, 0.6667, 0.1226], ["N", 0.3333, 1.0, 0.1226], ["N", 0.1667, 0.1667, 0.1226], ["N", 0.3333, 0.5, 0.1226], ["N", 0.5, 0.8333, 0.1226], ["N", 0.5, 0.3333, 0.1226], ["N", 0.6667, 0.6667, 0.1226], ["N", 0.8333, 1.0, 0.1226], ["N", 0.6667, 0.1667, 0.1226], ["N", 0.8333, 0.5, 0.1226], ["N", 0.0, 0.8333, 0.1226], ["N", 1.0, 0.3333, 0.1226], ["Ga", 0.1667, 0.6667, 0.1637], ["Ga", 0.3333, 1.0, 0.1637], ["Ga", 0.1667, 0.1667, 0.1637], ["Ga", 0.3333, 0.5, 0.1637], ["Ga", 0.5, 0.8333, 0.1637], ["Ga", 0.5, 0.3333, 0.1637], ["Ga", 0.6667, 0.6667, 0.1637], ["Ga", 0.8333, 1.0, 0.1637], ["Ga", 0.6667, 0.1667, 0.1637], ["Ga", 0.8333, 0.5, 0.1637], ["Ga", 0.0, 0.8333, 0.1637], ["Ga", 1.0, 0.3333, 0.1637], ["N", 0.0, 0.5, 0.1771], ["N", 0.1667, 0.8333, 0.1771], ["N", 0.0, 0.0, 0.1771], ["N", 0.1667, 0.3333, 0.1771], ["N", 0.3333, 0.6667, 0.1771], ["N", 0.3333, 0.1667, 0.1771], ["N", 0.5, 0.5, 0.1771], ["N", 0.6667, 0.8333, 0.1771], ["N", 0.5, 0.0, 0.1771], ["N", 0.6667, 0.3333, 0.1771], ["N", 0.8333, 0.6667, 0.1771], ["N", 0.8333, 0.1667, 0.1771], ["Ga", 0.0, 0.5, 0.2183], ["Ga", 0.1667, 0.8333, 0.2183], ["Ga", 0.0, 0.0, 0.2183], ["Ga", 0.1667, 0.3333, 0.2183], ["Ga", 0.3333, 0.6667, 0.2183], ["Ga", 0.3333, 0.1667, 0.2183], ["Ga", 0.5, 0.5, 0.2183], ["Ga", 0.6667, 0.8333, 0.2183], ["Ga", 0.5, 0.0, 0.2183], ["Ga", 0.6667, 0.3333, 0.2183], ["Ga", 0.8333, 0.6667, 0.2183], ["Ga", 0.8333, 0.1667, 0.2183], ["N", 0.1667, 0.6667, 0.2317], ["N", 0.3333, 1.0, 0.2317], ["N", 0.1667, 0.1667, 0.2317], ["N", 0.3333, 0.5, 0.2317], ["N", 0.5, 0.8333, 0.2317], ["N", 0.5, 0.3333, 0.2317], ["N", 0.6667, 0.6667, 0.2317], ["N", 0.8333, 1.0, 0.2317], ["N", 0.6667, 0.1667, 0.2317], ["N", 0.8333, 0.5, 0.2317], ["N", 0.0, 0.8333, 0.2317], ["N", 1.0, 0.3333, 0.2317], ["H", 0.3333, 1.0, 0.2531], ["H", 0.1667, 0.1667, 0.2531], ["H", 0.3333, 0.5, 0.2531], ["H", 0.5, 0.8333, 0.2531], ["H", 0.6667, 0.6667, 0.2531], ["H", 0.6667, 0.1667, 0.2531], ["H", 0.8333, 0.5, 0.2531], ["H", 0.0, 0.8333, 0.2531], ["H", 1.0, 0.3333, 0.2531], ["O", 0.4185, 0.8108, 0.6604], ["Ta", 0.5843, 0.8049, 0.664], ["O", 0.4471, 0.952, 0.8507], ["O", 0.1868, 0.8191, 0.9635], ["O", 0.0759, 0.3017, 0.7354], ["O", 0.1511, 0.8877, 0.8147], ["O", 0.2063, 0.3216, 0.7885], ["O", 0.9173, 0.2523, 0.6752], ["O", 0.5509, 0.6138, 0.6805], ["O", 0.2343, 0.4548, 0.666], ["O", 0.7107, 0.7663, 0.7321], ["O", 0.8724, 0.8636, 0.8685], ["O", 0.2701, 0.9867, 0.7636], ["Ta", 0.6665, 0.4878, 0.9457], ["O", 0.2979, 0.7853, 0.7861], ["Ta", 0.2889, 0.9706, 0.941], ["O", 0.6842, 0.4722, 0.7145], ["O", 0.0517, 0.5014, 0.6272], ["Ta", 0.6051, 0.2758, 0.7015], ["O", 0.5453, 0.8567, 0.8128], ["O", 0.0428, 0.361, 0.9218], ["O", 0.6574, 0.9122, 0.8639], ["O", 0.5977, 0.1815, 0.8821], ["O", 0.8271, 0.3845, 0.9199], ["Ta", 0.063, 0.3672, 0.6485], ["Ta", 0.6791, 0.6109, 0.805], ["Ta", 0.3835, 0.3961, 0.6693], ["O", 0.5181, 0.1968, 0.7758], ["O", 0.8775, 0.6936, 0.6303], ["O", 0.8624, 0.7391, 0.818], ["O", 0.8625, 0.232, 0.7813], ["Si", 0.0132, 0.0005, 0.9318], ["Si", 0.587, 0.9549, 0.8395], ["O", 0.6026, 0.8719, 0.7019], ["Si", 0.3874, 0.1404, 0.7543], ["O", 0.2802, 0.3838, 0.9042], ["O", 0.1165, 0.9427, 0.9239], ["Ta", 0.846, 0.2904, 0.8206], ["O", 0.3247, 0.2434, 0.7535], ["Si", 0.917, 0.8376, 0.6469], ["O", 0.4657, 0.1816, 0.8307], ["Ta", 0.434, 0.7279, 0.7846], ["O", 0.8473, 0.2157, 0.96], ["Si", 0.1612, 0.3222, 0.9288], ["O", 0.6364, 0.446, 0.9059], ["O", 0.8012, 0.0475, 0.7368], ["O", 0.2016, 0.3344, 0.9608], ["Ta", 0.3997, 0.0783, 0.8675], ["O", 0.4737, 0.9663, 0.9576], ["Ta", 0.2658, 0.3757, 0.746], ["O", 0.7272, 0.352, 0.8085], ["Ta", 0.0055, 0.84, 0.8462], ["O", 0.8648, 0.3541, 0.8588], ["O", 0.6591, 0.202, 0.6706], ["Ta", 0.5377, 0.4838, 0.8707], ["O", 0.4113, 0.262, 0.8804], ["O", 0.9465, 0.4571, 0.7443], ["O", 0.0666, 0.9173, 0.6629], ["O", 0.336, 0.1293, 0.9612], ["Si", 0.375, 0.9127, 0.6434], ["O", 0.0942, 0.156, 0.9139], ["O", 0.7697, 0.5706, 0.7711], ["O", 0.9104, 0.7011, 0.7141], ["Ta", 0.7116, 0.8379, 0.8932], ["Si", 0.5252, 0.8476, 0.9494], ["O", 0.5221, 0.3441, 0.6747], ["Si", 0.9262, 0.3612, 0.9431], ["O", 0.2495, 0.1977, 0.6673], ["O", 0.6561, 0.3392, 0.9642], ["O", 0.3472, 0.4047, 0.7102], ["O", 0.4498, 0.1482, 0.7224], ["Ta", 0.885, 0.2477, 0.7434], ["O", 0.1022, 0.2669, 0.6232], ["O", 0.0989, 0.2324, 0.8495], ["O", 0.2254, 0.0601, 0.6205], ["O", 0.7162, 0.997, 0.6563], ["Ta", 0.2179, 0.2276, 0.8765], ["O", 0.6011, 0.6916, 0.7854], ["O", 0.7347, 0.2509, 0.7239], ["O", 0.4343, 0.4442, 0.6307], ["O", 0.6751, 0.4451, 0.8563], ["O", 0.3295, 0.9995, 0.6645], ["Si", 0.5543, 0.281, 0.8053], ["O", 0.8168, 0.6441, 0.961], ["O", 0.7143, 0.108, 0.8298], ["O", 0.1962, 0.0422, 0.8641], ["Si", 0.6663, 0.8924, 0.7328], ["O", 0.3374, 0.5837, 0.814], ["Si", 0.7691, 0.1607, 0.6573], ["O", 0.347, 0.5606, 0.7578], ["O", 0.5972, 0.7603, 0.6262], ["O", 0.0107, 0.7068, 0.864], ["O", 0.5999, 0.6426, 0.8951], ["O", 0.0614, 0.7395, 0.7673], ["Ta", 0.2098, 0.399, 0.8219], ["O", 0.8547, 0.9157, 0.9205], ["O", 0.3571, 0.9871, 0.9028], ["O", 0.5962, 0.6128, 0.8411], ["Ta", 0.7245, 0.6609, 0.7035], ["O", 0.3945, 0.7006, 0.9604], ["O", 0.7999, 0.7948, 0.6726], ["Ta", 0.9129, 0.6046, 0.7475], ["O", 0.0456, 0.4107, 0.8184], ["O", 0.3469, 0.3998, 0.8521], ["Si", 0.2184, 0.0483, 0.6545], ["O", 0.5213, 0.4966, 0.9615], ["O", 0.5751, 0.8541, 0.9169], ["Si", 0.1982, 0.855, 0.7852], ["O", 0.9974, 0.4963, 0.9627], ["O", 0.5351, 0.4152, 0.8022], ["O", 0.5444, 0.8561, 0.7549], ["O", 0.0128, 0.0324, 0.9639], ["O", 0.667, 0.892, 0.9665], ["O", 0.912, 0.9467, 0.6253], ["Ta", 0.7393, 0.3599, 0.8846], ["O", 0.5083, 0.0251, 0.6253], ["O", 0.2527, 0.8072, 0.622], ["O", 0.829, 0.2277, 0.6262]]}, "definitions": "The barrier for holes is the channel's valence edge less the insulator's, and that for electrons is the insulator's conduction edge less the channel's. By our own rule, the glass's valence edge passes over one filled level for every 20 anions, which in oxides usually puts it 0.2 to 0.7 eV under the highest, and with nitrogen can put it further. Its conduction edge passes over up to as many empty levels that are spread over fewer than ten atoms.", "run_times": ["r²SCAN and HSE06 on the channel's crystal (4 atoms): 11 s on 16 vCPUs (Intel Xeon).", "melt, quench and vibrations of the glass with PET-MAD, 6 runs (99 atoms): 1,942 to 2,043 s each on 4 vCPUs (AMD EPYC).", "r²SCAN relaxation of the glass in the DFT code, 6 runs (99 atoms): 217 to 488 s each on 16 vCPUs (AMD EPYC, Intel Xeon).", "levels of the glass in the DFT code, once with HSE06 and twice with dielectric-dependent PBE0, 6 runs (99 atoms): 219 to 528 s each on 16 vCPUs (AMD EPYC, Intel Xeon).", "melt and quench of the insulator on the channel with PET-MAD, 10 runs (286 atoms): 1,138 to 2,515 s each on 16 vCPUs (AMD EPYC).", "r²SCAN relaxation of the stack in the DFT code, 10 runs (376 atoms): 406 to 1,459 s each on 16 vCPUs (AMD EPYC, Intel Xeon)."]}